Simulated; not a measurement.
{"formula": "Y3Ga5O12", "space_group": "Ia-3d", "property": "point defect", "of": {"defect": "interstitial Y"}, "method": {"name": "HSE06 supercell at one k-point, with the atoms held where r²SCAN left them after a search in PBEsol, and corrected for its size", "program": "VASP 6.6.1, with our DFT code for the band gap and the permittivities, and pydefect 0.10.1 for the correction", "known_error": "This sort of defect wasn't checked systematically, but donors' levels deeper than 0.1 eV were 0.3 eV from measured ones on average, and anion vacancies' 0.5 eV."}, "notes": ["Charges from +3 to +1 were calculated, in a supercell of 80 atoms whose images lie 10.6 Å apart. There, at one mean-value k-point, away from Γ, VASP relaxed ten defect structures with PBEsol, and then, with r²SCAN, the best at each charge that the defect held. A relaxation stops, often at its first step in the second functional, once it is predicted to gain under 4 meV more in the first or 8 meV in the second, and that gain is counted. One that runs out of steps may have up to 50 meV left. The size correction (after Kumagai and Oba) uses a static permittivity of 12.5.", "Only its likeliest places were calculated, so a lower one may have been missed. Only the nearest neighbours are listed, so longer bonds may be left out.", "The remaining notes are on the crystal's structure and ground state.", "The gap in r²SCAN is typically 20 to 30% too narrow, by our tests."], "caution": "Some of these results are doubtful; see the notes after them.", "values": {"host_band_gap_eV": 5.35, "stable_charges": [3, 1, 0], "further_charges_may_be_stable": true, "transition_levels": [{"charges": "+3/+1", "above_valence_band_eV": 4.11, "below_conduction_band_eV": 1.24}, {"charges": "+1/0", "above_valence_band_eV": 5.32, "below_conduction_band_eV": 0.03, "kind": "shallow donor"}]}, "structure": {"cell": {"a": 12.282}, "sites": [["Y", "24c", 0.125, 0, 0.25], ["Ga", "16a", 0, 0, 0], ["Ga", "24d", 0.375, 0, 0.25], ["O", "96h", 0.0276, 0.0552, 0.6499]], "relaxed_in": "r²SCAN", "starting_structure": "a measured one from the Crystallography Open Database"}, "ground_state": {"method": "r²SCAN", "program": "our DFT code", "energy_above_hull_meV_per_atom": 0, "magnetic_order": "none"}, "notes_on_the_results": {"notes": ["VASP then ran HSE06 on four of the defect's structures and on the perfect cell, with the atoms held. Those are the states that were stable in r²SCAN or might become so, and the hybrid hasn't tested any other charge. The valence-band top is the perfect cell's highest level, moved by r²SCAN's step from its k-point to the true top, and the gap of 5.3 eV is HSE06's by our DFT code.", "As the Fermi level rises through the gap, the defect's charge goes from +3 to +1, then 0. (+3/+1) lies 4.11 eV above the valence-band top and 1.24 eV below the conduction-band bottom. It takes more than one electron at once (negative U), and there the charge +2 lies 0.25 eV higher. (+1/0) is shallow: no supercell had that charge, and a hydrogen-like model with a calculated band mass of 0.35 free-electron masses binds it by roughly 0.03 eV. No negative state was found to be stable in the gap.", "Counting from the valence-band top, the study from r²SCAN's energies, in the same gap, has (+3/+2) at 3.86 eV; (+2/+1) unsettled at 4.21 eV; (+1/0) shallow, about 0.03 eV from the conduction-band bottom by a hydrogen-like model. That study's energy at a charge of +2 isn't plain r²SCAN's, whose self-interaction tends to spread a carrier. The trapped electron's energy is taken from its orbital, as calculated in the same structure without that carrier. Not all of that study's levels are settled.", "At a charge of +3, it has 5 O at 2.02 to 2.43 Å, and one Ga atom has moved 1.6 Å away from it. At a charge of +1, it has 5 O at 2.03 to 2.35 Å, and one Ga atom has moved 1.4 Å away from it.", "With self-interaction taken out, the study in r²SCAN traps an electron 1.49 eV from the conduction-band bottom, at a charge of +2. Methods can differ by half an eV or more on such a carrier, even on one structure.", "No run was made at a charge of 0, so a deeper state there isn't ruled out. No run was made at a negative charge, since the search stops where PBEsol shows no level of the defect's own for more electrons, so such a state isn't ruled out.", "A shallow level's depth isn't the hybrid's own, since the model takes its mass and permittivity from the study in r²SCAN. HSE06 often makes so wide a gap too narrow, by a few tenths of an eV or, in the widest, by over 2 eV, so levels may lie further from one edge or both than is given, and one just inside the true gap may be missed."]}, "run_times": {"this_property": ["Our DFT code, r²SCAN single point (80 atoms, 3×3×3 k-mesh): 10 s on 16 vCPUs (AMD EPYC).", "Our DFT code, HSE06 single point (80 atoms, 2×2×2 k-mesh): 2.6 min on 32 vCPUs (AMD EPYC).", "Our DFT code, r²SCAN single point with band energies (80 atoms, 3×3×3 k-mesh, bands at 4 k-points): 16 s on 16 vCPUs (AMD EPYC).", "Our DFT code, r²SCAN DFPT Γ-point phonons, permittivity and Born charges with their ground state (80 atoms, 3×3×3 k-mesh, further k-points of its own for the field's response): 7.0 min on 16 vCPUs (AMD EPYC).", "pydefect, finite-size charge corrections, 24 runs: 2 to 3 s each on 4 vCPUs (AMD EPYC), summing to 59 s.", "Its runs, timed or not, include those on the perfect crystal, and the semilocal search for the defect's structures."]}}